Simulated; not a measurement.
{"formula": "Np2AsSe", "space_group": "P4/mmm", "property": "magnetic ground state among collinear orders", "method": {"name": "r²SCAN", "program": "dft", "known_error": "On compounds of Ce, Yb and the actinides in our tests, it told rightly whether a magnet has a net moment or is an antiferromagnet in 29 of 41, and gave moments to 30 of 43 that have no magnetic order."}, "notes": ["The moments are spins alone, and a site's is that within a sphere whose radius is about 0.4 of its atom's shortest bond.", "A label such as Np1 counts that element's sites, in the structure's order.", "The values with spin–orbit coupling rest on a further run, with no atom moved and the spins started along c. All the others leave it out. A small change in an actinide's spin doesn't show that the coupling matters little.", "The polarisation is averaged over about 0.1 eV.", "A partly filled 5f shell has several states in r²SCAN, and a calculation can end in one that is up to 0.1 eV per atom above the lowest, with another gap and another ranking of the magnetic orders. In our tests, r²SCAN's volumes for metals with moments on uranium, plutonium or americium ran from 6% too small to 15% too large.", "The moments on neptunium are the spins alone, without the orbital moment, which opposes the spin and is usually as large or larger. The real moments on neptunium, and their order, may be quite different, and in many such metals they vanish.", "DFT can miss strong correlation in the 5f bands of neptunium, so the real states at the Fermi level may be quite different.", "r²SCAN can give a metal moments that are too large, or that the real one lacks, and can choose the wrong order."], "caution": "Some of these results are doubtful; see the notes after them.", "structure": {"cell": {"a": 4.196, "c": 5.928}, "sites": [["Np", "1a", 0, 0, 0], ["Np", "1d", 0.5, 0.5, 0.5], ["As", "1b", 0, 0, 0.5], ["Se", "1c", 0.5, 0.5, 0]], "relaxed_in": "r²SCAN", "starting_structure": "a calculated one, made by putting other elements into a structure from the Materials Project or the Crystallography Open Database and relaxing it with the learned potential PET-OMat"}, "values": {"magnetic_order": "ferromagnetic", "kind_of_order_is_decided_in_this_method": false, "net_moment_μB_per_formula_unit": 8.34, "magnetisation_T": 0.93, "site_moments_μB": {"Np1": 3.81, "Np2": 3.74, "As": -0.12, "Se": -0.03}, "spin_polarisation_at_fermi_level_percent": 51, "with_spin_orbit": {"sizes_of_spin_moments_μB": {"Np": 3.58}, "net_spin_moment_μB_per_formula_unit": 7.93}, "without_it_on_the_same_k_points": {"sizes_of_spin_moments_μB": {"Np": 3.78}, "net_spin_moment_μB_per_formula_unit": 8.36}, "list_of_orders_from_another_structure_or_filling": [{"order": "spins opposed in half of the Np1–Np2 pairs at 4.19 Å, half of the Np1–Np1 pairs at 4.20 Å, all of the Np2–Np2 pairs at 5.91 Å and all of the Np1–Np1 pairs at 5.94 Å", "energy_meV_per_magnetic_atom": -123}, {"order": "spins opposed in half of the Np1–Np2 pairs at 4.19 Å, all of the Np1–Np1 pairs at 4.20 Å, all of the Np2–Np2 pairs at 5.91 Å and none of the Np1–Np1 pairs at 5.94 Å", "energy_meV_per_magnetic_atom": -89}, {"order": "spins opposed in half of the Np1–Np2 pairs at 4.19 Å, all of the Np1–Np1 pairs at 4.20 Å, none of the Np2–Np2 pairs at 5.91 Å and none of the Np1–Np1 pairs at 5.94 Å", "energy_meV_per_magnetic_atom": -64}, {"order": "parallel spins", "energy_meV_per_magnetic_atom": 0}]}, "ground_state": {"method": "r²SCAN", "program": "dft", "energy_above_hull_meV_per_atom": 46}, "notes_on_the_results": {"notes": ["By their coarse meshes of k-points, the list's energies can be several meV off.", "The crystal lies 46 meV per atom above another structure of this formula, one built by analogy with a form of U₂AsSe, in space group I4_1/amd.", "One compound that might be among its lowest competing phases, Np₅As₃Se₂ (structure by analogy, space group C2/c, with 20 atoms in its primitive cell), went uncalculated, so the energy above the hull may be too low.", "The magnetic order is undecided, since an order that lay near or below parallel spins in rougher runs has no final run on this structure. The values are for the lowest that has one. The pairs that Se bridges at over 140° are Np–Se–Np at 5.93 Å (180°).", "This is the lowest state found from nine collinear starts. The list's distances and energies, per Np, are from rougher runs with fewer k-points, on the structure to which parallel spins first relaxed. With the two compared states relaxed and with the full k-points, the best other state lies 17.5 meV per Np higher. The list leaves out further states, from −39 up.", "Parallel spins gain 138 meV per Np by a distortion that changes the crystal's symmetry, to which an opposed order led. Much of that gain may come from another filling of the f orbitals, and not from the atoms' moves.", "A distortion to a lower symmetry strains the crystal by up to 0.4%, which is averaged out in the structure that is given.", "Another order, which lay 64 meV per Np below parallel spins in the rougher runs, has no final run on this state's structure. So their lead may be smaller.", "The list is from before parallel spins gained 138 meV per Np, so its differences hold much of that gain, and aren't couplings of the spins.", "Spin–orbit coupling takes the ground state's density of states at the Fermi level from 0.62 to 0.85 per eV per atom. So large a change may come from a sharp peak, and is then unreliable."]}}